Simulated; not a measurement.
{"formula": "Ca2SiO3Cl2", "space_group": "I4/m", "property": "infrared spectrum", "method": {"name": "r²SCAN, from the harmonic vibrations at Γ and the Born charges", "program": "dft", "known_error": "In our tests of r²SCAN on 200 measured infrared and Raman lines of 41 crystals, half of the frequencies were within 1.6% and nine in ten within 7%, soft ones worst, but no intensity was compared with a measurement."}, "notes": ["By symmetry, the optical modes are 13Ag + 13Bg + 11Eg, seen in Raman spectra alone; 10Au + 13Eu, seen in infrared spectra alone; and 9Bu, seen in neither.", "Only a few kinds of bond are examined in naming a mode's motion, so it may also stretch others.", "The lines are at their harmonic, transverse frequencies. Stability away from Γ wasn't calculated. Intensities are areas, averaged over directions and for a mole of the formula as it's written. A relative one has the largest as 100, and is null where symmetry forbids the line. Brackets give the direction of the field that is absorbed. Only the main shares of the kinetic energy are given.", "The remaining notes are on the crystal's structure and ground state.", "A measured crystal that otherwise matches it is reported with a distortion to a lower symmetry, which the calculated one lacks.", "The gap in r²SCAN is typically 20 to 30% too narrow, by our tests."], "values": {"infrared_active_lines": 23, "strongest_line_cm-1": 1023, "its_intensity_km_per_mol": 851, "total_intensity_km_per_mol": 4455, "highest_polar_longitudinal_frequency_cm-1": 1082, "lines": [{"frequency_cm-1": 37, "symmetry": "Bg", "relative_intensity": null, "raman_active": true, "kinetic_energy": "Cl 97%"}, {"frequency_cm-1": 76, "symmetry": "Eg", "relative_intensity": null, "raman_active": true, "kinetic_energy": "Ca 69%, Cl 24%"}, {"frequency_cm-1": 82, "symmetry": "Au (∥ c)", "relative_intensity": 3, "raman_active": false, "kinetic_energy": "Cl 89%"}, {"frequency_cm-1": 86, "symmetry": "Ag", "relative_intensity": null, "raman_active": true, "kinetic_energy": "Cl 91%"}, {"frequency_cm-1": 89, "symmetry": "Bu", "relative_intensity": null, "raman_active": false, "kinetic_energy": "Ca 66%, Cl 33%"}, {"frequency_cm-1": 98, "symmetry": "Eu (⊥ c)", "relative_intensity": 5, "raman_active": false, "kinetic_energy": "Cl 81%"}, {"frequency_cm-1": 109, "symmetry": "Bg", "relative_intensity": null, "raman_active": true, "kinetic_energy": "Cl 53%, Ca 43%"}, {"frequency_cm-1": 113, "symmetry": "Ag", "relative_intensity": null, "raman_active": true, "kinetic_energy": "Cl 87%"}, {"frequency_cm-1": 122, "symmetry": "Eu (⊥ c)", "relative_intensity": 14, "raman_active": false, "kinetic_energy": "Cl 63%, Ca 37%"}, {"frequency_cm-1": 126, "symmetry": "Au (∥ c)", "relative_intensity": 5, "raman_active": false, "kinetic_energy": "Ca 58%, Cl 24%, O 17%"}, {"frequency_cm-1": 132, "symmetry": "Au (∥ c)", "relative_intensity": 10, "raman_active": false, "kinetic_energy": "Cl 72%, Ca 18%"}, {"frequency_cm-1": 132, "symmetry": "Bg", "relative_intensity": null, "raman_active": true, "kinetic_energy": "Cl 85%"}, {"frequency_cm-1": 137, "symmetry": "Eg", "relative_intensity": null, "raman_active": true, "kinetic_energy": "Cl 44%, Ca 43%"}, {"frequency_cm-1": 138, "symmetry": "Bg", "relative_intensity": null, "raman_active": true, "kinetic_energy": "Ca 50%, O 29%, Cl 19%"}, {"frequency_cm-1": 141, "symmetry": "Bu", "relative_intensity": null, "raman_active": false, "kinetic_energy": "O 57%, Ca 41%", "motion": "bends Si₄O₁₂ groups"}, {"frequency_cm-1": 156, "symmetry": "Eg", "relative_intensity": null, "raman_active": true, "kinetic_energy": "Cl 44%, O 36%"}, {"frequency_cm-1": 156, "symmetry": "Bu", "relative_intensity": null, "raman_active": false, "kinetic_energy": "Ca 56%, O 36%"}, {"frequency_cm-1": 157, "symmetry": "Ag", "relative_intensity": null, "raman_active": true, "kinetic_energy": "Cl 70%, Ca 20%"}, {"frequency_cm-1": 158, "symmetry": "Au (∥ c)", "relative_intensity": 5, "raman_active": false, "kinetic_energy": "Ca 64%, O 20%"}, {"frequency_cm-1": 160, "symmetry": "Bg", "relative_intensity": null, "raman_active": true, "kinetic_energy": "Ca 34%, O 30%, Cl 26%"}, {"frequency_cm-1": 164, "symmetry": "Eu (⊥ c)", "relative_intensity": 0, "raman_active": false, "kinetic_energy": "Cl 41%, Ca 34%"}, {"frequency_cm-1": 176, "symmetry": "Ag", "relative_intensity": null, "raman_active": true, "kinetic_energy": "Ca 44%, Cl 35%"}, {"frequency_cm-1": 177, "symmetry": "Eg", "relative_intensity": null, "raman_active": true, "kinetic_energy": "Ca 42%, Cl 39%, O 17%"}, {"frequency_cm-1": 178, "symmetry": "Ag", "relative_intensity": null, "raman_active": true, "kinetic_energy": "Ca 52%, O 25%, Si 17%"}, {"frequency_cm-1": 179, "symmetry": "Bg", "relative_intensity": null, "raman_active": true, "kinetic_energy": "O 45%, Ca 39%"}, {"frequency_cm-1": 179, "symmetry": "Bu", "relative_intensity": null, "raman_active": false, "kinetic_energy": "Ca 53%, Cl 32%"}, {"frequency_cm-1": 184, "symmetry": "Eu (⊥ c)", "relative_intensity": 15, "raman_active": false, "kinetic_energy": "Ca 45%, Cl 38%"}, {"frequency_cm-1": 198, "symmetry": "Au (∥ c)", "relative_intensity": 10, "raman_active": false, "kinetic_energy": "Cl 58%, Ca 39%"}, {"frequency_cm-1": 206, "symmetry": "Eg", "relative_intensity": null, "raman_active": true, "kinetic_energy": "Cl 41%, O 38%, Ca 20%"}, {"frequency_cm-1": 213, "symmetry": "Eg", "relative_intensity": null, "raman_active": true, "kinetic_energy": "Ca 43%, Cl 27%, O 27%"}, {"frequency_cm-1": 214, "symmetry": "Eu (⊥ c)", "relative_intensity": 22, "raman_active": false, "kinetic_energy": "Cl 70%, Ca 29%"}, {"frequency_cm-1": 216, "symmetry": "Ag", "relative_intensity": null, "raman_active": true, "kinetic_energy": "Ca 67%, O 17%"}, {"frequency_cm-1": 225, "symmetry": "Eu (⊥ c)", "relative_intensity": 10, "raman_active": false, "kinetic_energy": "Cl 64%, Ca 23%"}, {"frequency_cm-1": 231, "symmetry": "Au (∥ c)", "relative_intensity": 29, "raman_active": false, "kinetic_energy": "Ca 54%, O 36%"}, {"frequency_cm-1": 237, "symmetry": "Bg", "relative_intensity": null, "raman_active": true, "kinetic_energy": "Ca 48%, Si 26%, O 19%"}, {"frequency_cm-1": 239, "symmetry": "Eg", "relative_intensity": null, "raman_active": true, "kinetic_energy": "Cl 42%, Ca 39%, O 18%"}, {"frequency_cm-1": 241, "symmetry": "Bu", "relative_intensity": null, "raman_active": false, "kinetic_energy": "O 37%, Ca 29%, Cl 28%"}, {"frequency_cm-1": 244, "symmetry": "Eu (⊥ c)", "relative_intensity": 47, "raman_active": false, "kinetic_energy": "Ca 73%, O 16%"}, {"frequency_cm-1": 245, "symmetry": "Ag", "relative_intensity": null, "raman_active": true, "kinetic_energy": "Ca 94%"}, {"frequency_cm-1": 251, "symmetry": "Eg", "relative_intensity": null, "raman_active": true, "kinetic_energy": "Cl 37%, O 32%, Ca 25%"}, {"frequency_cm-1": 262, "symmetry": "Bu", "relative_intensity": null, "raman_active": false, "kinetic_energy": "Ca 51%, O 46%"}, {"frequency_cm-1": 267, "symmetry": "Au (∥ c)", "relative_intensity": 0, "raman_active": false, "kinetic_energy": "O 67%, Ca 18%", "motion": "bends Si₄O₁₂ groups"}, {"frequency_cm-1": 303, "symmetry": "Bg", "relative_intensity": null, "raman_active": true, "kinetic_energy": "Ca 73%, O 19%"}, {"frequency_cm-1": 305, "symmetry": "Eu (⊥ c)", "relative_intensity": 8, "raman_active": false, "kinetic_energy": "O 97%", "motion": "bends Si₄O₁₂ groups"}, {"frequency_cm-1": 325, "symmetry": "Au (∥ c)", "relative_intensity": 0, "raman_active": false, "kinetic_energy": "O 97%", "motion": "bends Si₄O₁₂ groups"}, {"frequency_cm-1": 352, "symmetry": "Ag", "relative_intensity": null, "raman_active": true, "kinetic_energy": "O 89%", "motion": "bends Si₄O₁₂ groups"}, {"frequency_cm-1": 357, "symmetry": "Bg", "relative_intensity": null, "raman_active": true, "kinetic_energy": "O 87%", "motion": "bends Si₄O₁₂ groups"}, {"frequency_cm-1": 374, "symmetry": "Eg", "relative_intensity": null, "raman_active": true, "kinetic_energy": "O 90%", "motion": "bends Si₄O₁₂ groups"}, {"frequency_cm-1": 375, "symmetry": "Eu (⊥ c)", "relative_intensity": 2, "raman_active": false, "kinetic_energy": "O 75%", "motion": "bends Si₄O₁₂ groups"}, {"frequency_cm-1": 411, "symmetry": "Ag", "relative_intensity": null, "raman_active": true, "kinetic_energy": "O 92%"}, {"frequency_cm-1": 423, "symmetry": "Bu", "relative_intensity": null, "raman_active": false, "kinetic_energy": "O 96%", "motion": "bends Si₄O₁₂ groups"}, {"frequency_cm-1": 429, "symmetry": "Bg", "relative_intensity": null, "raman_active": true, "kinetic_energy": "O 76%, Si 21%", "motion": "bends Si₄O₁₂ groups"}, {"frequency_cm-1": 452, "symmetry": "Bu", "relative_intensity": null, "raman_active": false, "kinetic_energy": "O 63%, Si 34%", "motion": "bends Si₄O₁₂ groups"}, {"frequency_cm-1": 458, "symmetry": "Ag", "relative_intensity": null, "raman_active": true, "kinetic_energy": "O 53%, Si 46%", "motion": "bends Si₄O₁₂ groups"}, {"frequency_cm-1": 460, "symmetry": "Eu (⊥ c)", "relative_intensity": 60, "raman_active": false, "kinetic_energy": "O 67%, Si 30%", "motion": "bends Si₄O₁₂ groups"}, {"frequency_cm-1": 503, "symmetry": "Eg", "relative_intensity": null, "raman_active": true, "kinetic_energy": "O 74%, Si 22%", "motion": "bends Si₄O₁₂ groups"}, {"frequency_cm-1": 546, "symmetry": "Ag", "relative_intensity": null, "raman_active": true, "kinetic_energy": "Si 54%, O 44%"}, {"frequency_cm-1": 557, "symmetry": "Au (∥ c)", "relative_intensity": 8, "raman_active": false, "kinetic_energy": "O 74%, Si 19%", "motion": "bends Si₄O₁₂ groups"}, {"frequency_cm-1": 631, "symmetry": "Eu (⊥ c)", "relative_intensity": 27, "raman_active": false, "kinetic_energy": "Si 68%, O 31%", "motion": "stretches Si–O"}, {"frequency_cm-1": 733, "symmetry": "Bg", "relative_intensity": null, "raman_active": true, "kinetic_energy": "Si 83%, O 16%", "motion": "stretches Si–O"}, {"frequency_cm-1": 897, "symmetry": "Bg", "relative_intensity": null, "raman_active": true, "kinetic_energy": "O 81%, Si 19%", "motion": "stretches Si–O symmetrically"}, {"frequency_cm-1": 910, "symmetry": "Eu (⊥ c)", "relative_intensity": 73, "raman_active": false, "kinetic_energy": "O 71%, Si 29%", "motion": "stretches Si–O symmetrically"}, {"frequency_cm-1": 962, "symmetry": "Ag", "relative_intensity": null, "raman_active": true, "kinetic_energy": "O 72%, Si 28%", "motion": "stretches Si–O symmetrically"}, {"frequency_cm-1": 1002, "symmetry": "Ag", "relative_intensity": null, "raman_active": true, "kinetic_energy": "O 82%, Si 18%", "motion": "stretches Si–O antisymmetrically"}, {"frequency_cm-1": 1023, "symmetry": "Au (∥ c)", "relative_intensity": 100, "raman_active": false, "kinetic_energy": "O 52%, Si 47%", "motion": "stretches Si–O antisymmetrically"}, {"frequency_cm-1": 1028, "symmetry": "Bu", "relative_intensity": null, "raman_active": false, "kinetic_energy": "O 53%, Si 47%", "motion": "stretches Si–O antisymmetrically"}, {"frequency_cm-1": 1047, "symmetry": "Eg", "relative_intensity": null, "raman_active": true, "kinetic_energy": "O 54%, Si 46%", "motion": "stretches Si–O antisymmetrically"}, {"frequency_cm-1": 1059, "symmetry": "Eu (⊥ c)", "relative_intensity": 71, "raman_active": false, "kinetic_energy": "O 85%, Si 15%", "motion": "stretches Si–O"}, {"frequency_cm-1": 1068, "symmetry": "Bg", "relative_intensity": null, "raman_active": true, "kinetic_energy": "O 88%", "motion": "stretches Si–O"}]}, "structure": {"cell": {"a": 10.701, "c": 9.355}, "sites": [["Ca", "16i", 0.0805, 0.2522, 0.2349], ["Si", "8h", 0.312, 0.3969, 0], ["O", "8h", 0.3274, 0.5502, 0], ["O", "16i", 0.1369, 0.7501, 0.3491], ["Cl", "4d", 0, 0.5, 0.25], ["Cl", "4e", 0, 0, 0.2126], ["Cl", "8h", 0.0803, 0.7423, 0]], "relaxed_in": "r²SCAN", "starting_structure": "a measured one from the Crystallography Open Database"}, "ground_state": {"method": "r²SCAN", "program": "dft", "energy_above_hull_meV_per_atom": 0, "magnetic_order": "none"}, "notes_on_the_results": {"notes": ["The Born charges, as means over directions and each element's atoms, are 2.47 for Ca, 3.25 for Si, −1.94 for O and −1.20 for Cl. A line's dipole needn't follow from the mean Born charges, since their principal values run from −3.00 to −1.25 for O and from −1.48 to −0.65 for Cl.", "The remaining notes are on the crystal's structure and ground state.", "The crystal's relaxation began in space group I4 with 32 atoms in the primitive cell, and ended within 0.03 Å of the higher symmetry of space group I4/m."]}, "run_times": {"this_property": ["r²SCAN DFPT Γ-point phonons, permittivity and Born charges with their ground state (32 atoms, 3×3×3 k-mesh, further k-points of its own for the field's response): 45 s on 16 vCPUs (AMD EPYC)."]}}